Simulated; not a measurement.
{"formula": "V2F7", "space_group": "C2/c", "property": "Bader charges", "method": {"name": "r²SCAN+U (U = 1 eV on V), with Bader's analysis of the density", "program": "our DFT code", "known_error": "In our tests on over 100 crystals, our DFT code's and VASP's mean charges of an element differed by 0.01 e in the median, and by about 0.3 e at most, in perchlorates, where our DFT code's match a calculation with all the electrons."}, "notes": ["Sites are numbered by element in the order of the structure's list, and are given only where an element's atoms differ by 0.05 e or more.", "A Bader charge is not an oxidation state: in a salt it's usually smaller, and in an alloy it also counts how the atoms share the space.", "Our own script averages the atoms' charges, and gives any maximum of the density on a bond between two like atoms of a non-metal or metalloid to those atoms.", "The remaining notes are on the crystal's structure and ground state.", "In our tests on five chlorides and bromides, the gap in r²SCAN with a U was up to 1.5 eV too narrow. We have tested no fluoride, whose gap may be several eV too narrow.", "r²SCAN+U can choose the wrong magnetic order, or give one to a crystal that really has none.", "With a U, an order of the d orbitals can distort a crystal far more than it really does."], "structure": {"cell": {"a": 12.975, "b": 6.544, "c": 7.307, "beta": 123.98}, "sites": [["V", "4a", 0, 0, 0], ["V", "4c", 0.25, 0.25, 0], ["F", "4e", 0, 0.0992, 0.25], ["F", "8f", 0.1229, 0.2018, 0.0545], ["F", "8f", 0.1312, 0.1923, 0.6933], ["F", "8f", 0.2098, 0.4932, 0.4532]], "relaxed_in": "r²SCAN+U (U = 1 eV on V)", "starting_structure": "a calculated one from the Materials Project"}, "values": {"mean_charges_e": {"V": 2.31, "F": -0.66}, "charges_of_unlike_sites_e": {"V1": 2.17, "V2": 2.44, "F1": -0.71, "F2": -0.69, "F3": -0.7, "F4": -0.56}, "mean_basin_volumes_Å3": {"V": 7.2, "F": 14.9}}, "ground_state": {"method": "r²SCAN+U", "program": "our DFT code", "energy_above_hull_meV_per_atom": 7, "magnetic_order": "antiferromagnetic"}, "notes_on_the_results": {"notes": ["The basins leave out 8% of the cell, where the density is under 0.001 electrons per bohr³.", "The remaining notes are on the crystal's structure and ground state.", "The crystal's relaxation began in space group Imma with 18 atoms in the primitive cell, and didn't keep that symmetry."]}, "run_times": {"this_property": ["Our DFT code, r²SCAN+U single point with Bader charges (18 atoms, 144 k-points, spin-polarised): 55 s on 16 vCPUs (AMD EPYC)."]}}